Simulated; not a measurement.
{"formula": "Zr3Pd4Sb4", "space_group": "Pm", "property": "electric field gradients and quadrupole couplings", "method": {"name": "r²SCAN", "program": "our DFT code", "known_error": "In our tests on 74 crystals, 83 quadrupole couplings of various elements lay typically 10% from the measured ones, and within 25% four times in five, though small ones can be far off."}, "notes": ["The gradients are for atoms at rest. Vzz is the tensor's principal value of largest size. A coupling is the size of eQVzz/h, for the isotope's tabulated quadrupole moment Q (Stone, IAEA, INDC(NDS)-0833, 2021). A site's number counts its element's sites in the structure's order.", "Spin–orbit coupling is left out, which can move the gradients at and beside Sb. In our tests it moved some heavy elements' by next to nothing, and Bi's in Bi₂Se₃ by over half."], "caution": "Some of these results are doubtful; see the notes after them.", "values": {"sites": {"Zr1": {"Vzz_1e21_V_per_m2": -3.36, "asymmetry": 0.73, "isotope": "91Zr", "quadrupole_coupling_size_MHz": 14.3, "highest_NQR_line_MHz": 3.96}, "Zr2": {"Vzz_1e21_V_per_m2": -2.05, "asymmetry": 0.87, "isotope": "91Zr", "quadrupole_coupling_size_MHz": 8.74, "highest_NQR_line_MHz": 2.36}, "Zr3": {"Vzz_1e21_V_per_m2": -4.95, "asymmetry": 0.94, "isotope": "91Zr", "quadrupole_coupling_size_MHz": 21.1, "highest_NQR_line_MHz": 5.63}, "Pd1": {"Vzz_1e21_V_per_m2": -1.83, "asymmetry": 0.4, "isotope": "105Pd", "quadrupole_coupling_size_MHz": 29.2, "highest_NQR_line_MHz": 8.52}, "Pd2": {"Vzz_1e21_V_per_m2": -3.1, "asymmetry": 0.25, "isotope": "105Pd", "quadrupole_coupling_size_MHz": 49.5, "highest_NQR_line_MHz": 14.7}, "Pd3": {"Vzz_1e21_V_per_m2": 2.51, "asymmetry": 0.68, "isotope": "105Pd", "quadrupole_coupling_size_MHz": 40.0, "highest_NQR_line_MHz": 11.2}, "Pd4": {"Vzz_1e21_V_per_m2": 3.15, "asymmetry": 0.03, "isotope": "105Pd", "quadrupole_coupling_size_MHz": 50.2, "highest_NQR_line_MHz": 15.1}, "Sb1": {"Vzz_1e21_V_per_m2": -3.83, "asymmetry": 0.8, "Vzz_axis": "along b", "isotope": "121Sb", "quadrupole_coupling_size_MHz": 50.3, "highest_NQR_line_MHz": 13.8}, "Sb2": {"Vzz_1e21_V_per_m2": -23.0, "asymmetry": 0.77, "Vzz_axis": "towards a neighbouring Zr", "isotope": "121Sb", "quadrupole_coupling_size_MHz": 303, "highest_NQR_line_MHz": 83.2}, "Sb3": {"Vzz_1e21_V_per_m2": 16.4, "asymmetry": 0.17, "Vzz_axis": "towards a neighbouring Pd", "isotope": "121Sb", "quadrupole_coupling_size_MHz": 215, "highest_NQR_line_MHz": 64.1}, "Sb4": {"Vzz_1e21_V_per_m2": 8.23, "asymmetry": 0.45, "Vzz_axis": "at 54° to its shortest bond (to Pd)", "isotope": "121Sb", "quadrupole_coupling_size_MHz": 108, "highest_NQR_line_MHz": 31.3}}}, "structure": {"cell": {"a": 6.907, "b": 4.193, "c": 7.987, "beta": 90.66}, "sites": [["Zr", "1a", 0, 0, 0], ["Zr", "1a", 0.4883, 0, 0.1052], ["Zr", "1b", 0.5602, 0.5, 0.5006], ["Pd", "1a", 0.4128, 0, 0.7389], ["Pd", "1a", 0.8797, 0, 0.3647], ["Pd", "1b", 0.1815, 0.5, 0.2336], ["Pd", "1b", 0.6573, 0.5, 0.864], ["Sb", "1a", 0.2702, 0, 0.4256], ["Sb", "1a", 0.8088, 0, 0.6854], ["Sb", "1b", 0.2616, 0.5, 0.8998], ["Sb", "1b", 0.777, 0.5, 0.1824]], "relaxed_in": "r²SCAN", "starting_structure": "a calculated one from the Open Quantum Materials Database"}, "ground_state": {"method": "r²SCAN", "program": "our DFT code", "energy_above_hull_meV_per_atom": 75, "magnetic_order": "none"}, "notes_on_the_results": {"notes": ["By Löwdin's projections, Sb2's p orbital along the axis of Vzz holds 1.31 electrons, and the two across it 1.15 each on average; Sb3's p orbital along the axis of Vzz holds 1.14 electrons, and the two across it 1.25 each on average; Sb4's p orbital along the axis of Vzz holds 1.23 electrons, and the two across it 1.26 each on average. These counts move charge from anions to cations, so they compare only between sites with like neighbours, and to about 0.03 electron. In our tests an imbalance of under 0.2 electron followed the gradient poorly.", "The gradient at Pd1, Pd2, Pd3 and Pd4 is what is left of large parts that cancel. In our repeats of gradients over 0.3 × 10²¹ V/m² that passed our other checks, our DFT code's and VASP's sizes differed by over a quarter at 3 of 36 sites of Pd and 12 of 55 of Pt.", "At Zr1, Zr2, Zr3, Pd1, Pd2, Pd3 and Pd4, a coarser mesh of k-points may change the gradient by up to a quarter, or by 0.04 × 10²¹ V/m² where it is small.", "Where the asymmetry is near 1, Vzz's sign and axis say little.", "The remaining notes are on the crystal's structure and ground state.", "The crystal lies 75 meV per atom above another structure of this formula, one from OQMD in space group I-42m."]}, "run_times": {"this_property": ["Our DFT code, r²SCAN single point with electric field gradients, 2 runs (11 atoms): 24 s (378 k-points) and 43 s (792 k-points) on 16 vCPUs (AMD EPYC).", "Our DFT code, r²SCAN single point (11 atoms, 378 k-points): 33 s on 16 vCPUs (AMD EPYC).", "Together these used 27 vCPU-minutes."]}}